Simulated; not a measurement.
{"defect": "interstitial O", "stack": "amorphous SiO₂ between TiN(001) electrodes with 1.7 more O per nm²", "series": ["Interstitial O, in a stack of amorphous SiO₂ between TiN(001) electrodes with 1.7 more O per nm², by its depth", "Interstitial O inside the electrode, for amorphous SiO₂ between electrodes, by the electrode"], "model": "The clean cell has 266 atoms and an area of 116 Å², with sides of 10.8 and 10.8 Å. It repeats the electrode and the oxide with no vacuum, so it's a shorted capacitor with two interfaces, whose outer planes of metal are 20.8 Å apart. The electrode is 5 atomic planes of rock-salt TiN(001). It has r²SCAN's lattice. The oxide has 2 O atoms beyond its formula for each interface. The learned potential PET-MAD melted the oxide and cooled it over 19 ps to its bulk's density, with springs that kept the electrode whole, the silica fully bonded and the layers from mixing. r²SCAN took the lowest of 2 such stacks, tried 14 local disturbances on it (none of the last round lowered it by over 0.06 eV), and relaxed its atoms and period. It is one model, and a real interface has many structures. A barrier comes from a straight line through the oxide's inner potentials, extended towards the metal, though in a glass they can bend. ", "method": "Plane-wave PAW DFT, with waves that fade out about a cutoff of 510 eV and end at 561, a shifted 2×2×1 k-mesh and 0.2 eV of Gaussian smearing, extrapolated to none. The meta-GGA r²SCAN relaxed all the atoms. The screened hybrid HSE06, the meta-GGA LAK and the GGA PBEsol are single points on its structures. Each functional's last run had a search for lower electronic states, and a free spin unless a note says otherwise. A hybrid gives the oxide the widest gap of these, and is the least suited to the metal. The learned potential PET-MAD tried it in 14 voids of this region, and relaxed 30 more starts around the best. r²SCAN relaxed 5 of the resulting forms. Before r²SCAN's lowest form was chosen, another learned potential relaxed 64 distortions of the best so far, and r²SCAN relaxed 1 of the new forms that it gave. The lattice is the clean stack's. Every formation energy includes r²SCAN's step to a 4×4×1 mesh, which is −0.03 eV. The oxide's band edges are its bulk's in the same functional, lined up by the potential at its inner atoms. A glass's lie in the tails of its bands. The cell is neutral, so any charge on the defect comes from the electrodes, whose Fermi level sets it. Every value is for this cell's 8.6 × 10¹³ defects per cm², with no correction to a lone defect. Inside the oxide that density favours smaller charges, lowers a positive defect's levels and raises a negative one's. No value has vibrations or temperature.", "known_errors": "Against 10 measured barriers for electrons, in stacks with stoichiometric interfaces, HSE06 was 1.34 eV off on average (42% of their size), mostly too low. That failed our check, as it did no better between like cases than predicting no change. Against 8 measured barriers for electrons, in stacks with oxidised interfaces, HSE06 was 0.80 eV off on average (25% of their size), mostly too low. That failed our check, as it did no better between like cases than predicting no change. A defect's shift of the barrier had the measured sign in 9 of 9 cases in HSE06, as a median over sites, though 7 of those medians were under 0.1 eV. No formation energy or size of a shift was checked. Where this model's barriers differ from a real gate's, a defect inside the oxide can take another charge there, and its energy differs by about its charge times that. In r²SCAN, doubling the cell's area (at one k-point) lowered the formation energies of charged defects inside the oxide by 0.07 to 0.21 eV in HfO₂ (four cases, averaging 3.5% of their mean size) and by 0.4 to 0.5 eV in SiO₂ (three, 23%). It moved two in amorphous Al₂O₃ by −0.1 and +0.7 eV, the second of which had rebuilt the small cell's glass, and two at an interface by up to 0.06 eV. A harder search, from other random starts, agreed within 0.02 eV in 22 of 23 sampled cases, and lowered one O vacancy in a glass by 1.4 eV (23%). Both used only PET-MAD. Further starts from another learned potential lowered 5 of 50 cases by over 0.1 eV, by a median of 0.4 eV (19%) and up to 4.8, and the method says whether this case had those. No search annealed, so a lower form can still be missed, above all in a glass.", "notes": ["The barrier's shift is this form's, and not the defect's in general. In r²SCAN another form, in which no atom has left its site, is 3.14 eV higher, and at this cell's density shifts it by +0.05 eV instead of +0.25."], "conventions": "A formation energy exchanges atoms with O₂ molecules. Edges and peaks count from the Fermi level, and the near atoms' places from the defect, with z rising through the oxide from interface 1 to 2. The barrier runs from the Fermi level to the oxide's conduction edge. The bands' shift fades towards a far electrode because the two are shorted. The barrier's shift follows that of the bands back to the nearer interface, and a positive one raises the electrode's effective work function.", "formation_energy_eV": {"HSE06": -1.57, "LAK": -2.19, "r²SCAN": -1.89, "PBEsol": -1.34}, "electron_barrier_of_the_clean_interface_eV": {"HSE06": 2.65, "LAK": 2.2, "r²SCAN": 2.47, "PBEsol": 2.19}, "shift_of_that_barrier_eV": {"HSE06": 0.27, "LAK": 0.26, "r²SCAN": 0.25, "PBEsol": 0.23}, "agreement_of_the_functionals": {"formation_energy": "the same sign in all, with a spread of 0.85 eV, or 49% of its mean size", "shift_of_the_barrier": "the same sign in all, with a spread of 0.04 eV, or 16% of its mean size"}, "relaxed_structure": {"r²SCAN": {"bonds_angstrom": {"O267": {"Ti94": 2.16, "Ti72": 2.17, "Ti100": 2.17, "Ti101": 2.18, "Ti95": 2.19, "Ti124": 2.63}}, "new_bonds_between_host_atoms_angstrom": {"N90–Ti116": 2.05, "N90–Ti117": 2.29, "N90–Ti123": 2.2}, "broken_bonds_angstrom": {"Ti72–N90": 4.73, "N90–Ti95": 3.61, "N90–Ti100": 3.64, "N90–Ti101": 4.75, "Ti94–N112": 4.5, "N112–Ti116": 4.17, "N112–Ti117": 3.27, "N112–Ti123": 3.32}, "largest_move_of_a_host_atom_angstrom": {"within 5 Å": 2.89, "beyond": 0.62}, "near_atoms_angstrom": {"O267": [0.0, 0.0, 0.0], "Ti94": [2.12, 0.45, 0.04], "Ti72": [0.01, -0.01, -2.17], "Ti100": [0.41, -2.13, 0.06], "Ti101": [-2.14, -0.42, 0.07], "Ti95": [-0.36, 2.16, 0.08], "Ti124": [0.11, -0.01, 2.62], "N69": [-2.06, -0.42, -2.05], "N68": [0.42, -2.07, -2.04], "N61": [-0.4, 2.08, -2.05], "N60": [2.07, 0.42, -2.06], "N90": [2.09, 0.41, 2.06], "N91": [-2.46, 1.67, 0.08], "N120": [0.45, -2.07, 2.1], "N98": [-1.65, -2.49, 0.09], "N83": [1.66, 2.48, 0.08], "N89": [2.49, -1.67, 0.07]}}}, "other_minima_without_the_electronic_search": {"r²SCAN": [{"eV_higher": 2.66, "bonded_to": "five Ti"}, {"eV_higher": 3.14, "bonded_to": "four Ti"}, {"eV_higher": 3.28, "bonded_to": "four Ti"}]}, "electrons": {"HSE06": {"oxide_edges_nearest_the_defect_in_the_clean_stack_eV": {"valence": -4.82, "conduction": 2.65}, "bader_charges": {"O267": -1.46, "Ti94": 1.94, "Ti72": 1.84, "Ti100": 1.91, "Ti101": 1.9, "Ti95": 1.95, "Ti124": 2.03}, "their_changes_from_the_clean_stack": {"Ti94": 0.15, "Ti72": 0.01, "Ti100": 0.04, "Ti101": 0.05, "Ti95": 0.04, "Ti124": 0.12}, "spin_on_the_near_atoms_muB": 0.01, "shift_of_the_oxide's_bands_eV_by_distance_from_that_interface": {"4 Å": 0.19, "8 Å": 0.16, "11 Å": 0.11, "14 Å": 0.08, "17 Å": 0.03}}, "LAK": {"oxide_edges_nearest_the_defect_in_the_clean_stack_eV": {"valence": -4.02, "conduction": 2.2}, "bader_charges": {"O267": -1.45, "Ti94": 1.96, "Ti72": 1.87, "Ti100": 1.93, "Ti101": 1.92, "Ti95": 1.96, "Ti124": 2.03}, "their_changes_from_the_clean_stack": {"Ti94": 0.14, "Ti72": 0.01, "Ti100": 0.03, "Ti101": 0.04, "Ti95": 0.04, "Ti124": 0.1}, "spin_on_the_near_atoms_muB": 0.0, "shift_of_the_oxide's_bands_eV_by_distance_from_that_interface": {"4 Å": 0.18, "8 Å": 0.15, "11 Å": 0.1, "14 Å": 0.07, "17 Å": 0.02}}, "r²SCAN": {"oxide_edges_nearest_the_defect_in_the_clean_stack_eV": {"valence": -3.89, "conduction": 2.47}, "bader_charges": {"O267": -1.43, "Ti94": 1.89, "Ti72": 1.8, "Ti100": 1.86, "Ti101": 1.86, "Ti95": 1.9, "Ti124": 1.98}, "their_changes_from_the_clean_stack": {"Ti94": 0.14, "Ti72": 0.01, "Ti100": 0.04, "Ti101": 0.05, "Ti95": 0.04, "Ti124": 0.11}, "spin_on_the_near_atoms_muB": 0.0, "shift_of_the_oxide's_bands_eV_by_distance_from_that_interface": {"4 Å": 0.17, "8 Å": 0.15, "11 Å": 0.1, "14 Å": 0.07, "17 Å": 0.02}}, "PBEsol": {"oxide_edges_nearest_the_defect_in_the_clean_stack_eV": {"valence": -3.44, "conduction": 2.19}, "bader_charges": {"O267": -1.37, "Ti94": 1.79, "Ti72": 1.71, "Ti100": 1.76, "Ti101": 1.76, "Ti95": 1.79, "Ti124": 1.87}, "their_changes_from_the_clean_stack": {"Ti94": 0.13, "Ti72": 0.01, "Ti100": 0.04, "Ti101": 0.05, "Ti95": 0.04, "Ti124": 0.11}, "spin_on_the_near_atoms_muB": 0.0, "shift_of_the_oxide's_bands_eV_by_distance_from_that_interface": {"4 Å": 0.16, "8 Å": 0.14, "11 Å": 0.09, "14 Å": 0.06, "17 Å": 0.02}}}, "run_times": ["survey of an interstitial's places with the learned potential PET-MAD (267 atoms): 98 s on 16 vCPUs (AMD EPYC).", "search of the defect's forms with the learned potential PET-MAD (267 atoms): 365 s on 16 vCPUs (AMD EPYC).", "relaxation with r²SCAN, 8 runs (266 to 267 atoms): 79 to 297 s each on 16 vCPUs (AMD EPYC, Intel Xeon).", "single point with r²SCAN, 4 runs (266 to 267 atoms): 351 to 939 s each on 16 vCPUs (AMD EPYC).", "relaxations with a learned potential, and not DFT (267 atoms): 13 s on one shared H100.", "single point with HSE06, 2 runs (266 to 267 atoms): 231 to 439 s each on one H200.", "single point with LAK, 2 runs (266 to 267 atoms): 733 to 1,487 s each on 16 vCPUs (AMD EPYC, Intel Xeon).", "single point with PBEsol, 2 runs (266 to 267 atoms): 420 to 882 s each on 16 vCPUs (AMD EPYC)."]}